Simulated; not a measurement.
{"formula": "Sr3Pt4Sb4", "space_group": "Immm", "property": "electric field gradients and quadrupole couplings", "method": {"name": "r²SCAN+rVV10", "program": "dft", "known_error": "In our tests on 74 crystals, 83 quadrupole couplings of various elements lay typically 10% from the measured ones, and within 25% four times in five, though small ones can be far off."}, "notes": ["Spin–orbit coupling is left out, which can move the gradients at and beside Pt and Sb. In our tests it moved some heavy elements' by next to nothing, and Bi's in Bi₂Se₃ by over half."], "caution": "Some of these results are doubtful; see the notes after them.", "values": {"sites": null}, "structure": {"cell": {"a": 4.554, "b": 4.617, "c": 26.234}, "sites": [["Sr", "2a", 0, 0, 0], ["Sr", "4j", 0.5, 0, 0.3491], ["Pt", "4i", 0, 0, 0.2498], ["Pt", "4j", 0.5, 0, 0.0986], ["Sb", "4i", 0, 0, 0.4447], ["Sb", "4j", 0.5, 0, 0.1974]], "relaxed_in": "r²SCAN+rVV10", "starting_structure": "a calculated one from the Alexandria database"}, "ground_state": {"method": "r²SCAN+rVV10", "program": "dft", "energy_above_hull_meV_per_atom": 34, "magnetic_order": "none"}, "notes_on_the_results": {"notes": ["The gradients are for atoms at rest. Vzz is the tensor's principal value of largest size, in 10²¹ V/m², and η its asymmetry. A site's number counts its element's sites in the structure's order. None is given as a value, since a gradient at Pt didn't settle.", "The gradient at Pt1 didn't settle, since its Vzz of about −0.52 changes by 0.43 on a coarser mesh of k-points.", "At Pt2, Vzz = +33.7 along a and η = 0.41.", "By Löwdin's projections, Pt2's d orbitals hold 9.17 electrons, and dxy + dx²−y² − (dxz + dyz)/2 − dz² is −0.17, with z along the axis of Vzz. These counts move charge from anions to cations, so they compare only between sites with like neighbours, and to about 0.03 electron. A positive imbalance makes Vzz more positive, but uneven p orbitals, which aren't counted, often outweigh it.", "Vzz at other sites: Sr1 +3.04, Sr2 +1.12, Sb1 +28.7, Sb2 +2.79 (with η = 0.89, so of unsure sign).", "At another element's site that isn't called unsure, a coarser mesh of k-points may change the gradient by up to a quarter, or by 0.04 × 10²¹ V/m² where it is small."]}, "run_times": {"this_property": ["r²SCAN+rVV10 single point with electric field gradients, 2 runs (11 atoms, 800 eV cutoff): 61 s (324 k-points) and 70 s (675 k-points) on 16 vCPUs (AMD EPYC).", "r²SCAN+rVV10 single point (11 atoms, 324 k-points): 23 s on 16 vCPUs (AMD EPYC).", "Together these used 41 vCPU-minutes."]}}